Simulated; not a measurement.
{"formula": "Mg4Ni2Ga3", "space_group": "C2/m", "property": "orbital make-up of the electronic states", "method": {"name": "r²SCAN, with Löwdin's projections of the states", "program": "our DFT code", "known_error": "In our tests on 61 crystals, our DFT code and VASP agreed within 0.05 eV on a centre and 1 point on a share nine times in ten, but another choice of orbitals often changes a share by 10 to 60% of itself, and typically moves a centre by 0.1 eV, or by 0.3 for an early metal's d and 0.7 for a metal's p."}, "notes": ["Our DFT code projects the states on free atoms' orbitals, made orthogonal by Löwdin's method, and our own script averages over energy, so counts and shares are approximate.", "A shell's centre is the mean energy of the middle 80% of its filled states, over all its element's atoms, and its marks are the means around their 10% and 90% points. Its count includes its share of the bonds, so a formally empty shell has one too.", "Energies are from the Fermi level, and states are counted down to −12 eV, or −17 for Ga 4s and Ga 4p. A shell may have gaps between its marks, so its centre is a mean and needn't be a level. Weight in a distant band can pull a mark far out, and the centre too.", "Densities of states are of both spins, and are converged to about 5%, except beside narrow peaks and in dips. Those at the Fermi level are averaged over about 0.1 eV, so beside a steep edge they take in its tail.", "The rest of the states lies in shells that aren't named, such as most elements' outer s, or in no orbital, as between the atoms. Most metals' empty p shells aren't projected on, so their neighbours' counts and shares take in part of that weight."], "values": {"filled_shells": {"Ni 3d": {"electrons_per_atom": 9.0, "centre_eV": -2.06, "lower_mark_eV": -3.2, "upper_mark_eV": -1.1}, "Ga 4s": {"electrons_per_atom": 1.4, "centre_eV": -6.73, "lower_mark_eV": -9.3, "upper_mark_eV": -2.5}, "Ga 4p": {"electrons_per_atom": 3.0, "centre_eV": -3.13, "lower_mark_eV": -6.7, "upper_mark_eV": -0.7}}, "states_at_the_fermi_level_per_eV_per_atom": 0.3, "mean_states_per_eV_per_atom_in_ranges_from_the_fermi_level": {"−1.5 to 0 eV": 0.52, "−0.3 to 0 eV": 0.29, "0 to 0.3 eV": 0.29, "0 to 1.5 eV": 0.3}, "shares_at_the_fermi_level_percent": {"Ga 4p": 44, "Ni 3d": 27, "Ga 4s": 5, "the rest": 24}, "states_at_the_fermi_level_per_eV_per_atom_of_its_element": {"Ni 3d": 0.36, "Ga 4s": 0.041, "Ga 4p": 0.39}}, "structure": {"cell": {"a": 13.493, "b": 4.089, "c": 5.456, "beta": 97.7}, "sites": [["Mg", "4i", 0.2204, 0, 0.1908], ["Mg", "4i", 0.4144, 0, 0.6298], ["Ni", "4i", 0.4105, 0, 0.1042], ["Ga", "2a", 0, 0, 0], ["Ga", "4i", 0.1348, 0, 0.6892]], "relaxed_in": "r²SCAN", "starting_structure": "a calculated one from the Alexandria database"}, "ground_state": {"method": "r²SCAN", "program": "our DFT code", "energy_above_hull_meV_per_atom": 48, "magnetic_order": "none"}, "notes_on_the_results": {"notes": ["Within 1.5 eV of the Fermi level the density of states, per eV and atom and averaged over about 0.1 eV, is highest (1.20) at the lower end of that range. Within 1.5 eV of the Fermi level it is lowest (0.28) at +0.40 eV."]}, "run_times": {"this_property": ["Our DFT code, r²SCAN single point with density of states (9 atoms, 567 k-points, 3,468-point k-mesh for the density of states): 49 s on 16 vCPUs (AMD EPYC)."]}}